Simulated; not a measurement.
{"formula": "Ni3In2S2", "space_group": "R-3m", "property": "phonon-limited electrical resistivity", "method": {"name": "Harmonic phonons and their coupling to the electrons by linear response in r²SCAN, without spin–orbit coupling, and then the Boltzmann equation, whose result our own script scales to the converged plasma energy", "program": "dft", "known_error": "In our tests it gave 0.35 to 1.6 times the measured resistivities of 37 compounds, and typically 0.85 times."}, "notes": ["The mesh of phonons stands for a supercell 13 Å wide. The electrons' smearing of 0.4 eV, with which the phonons were calculated, can hide a weak charge-density wave. For the sums over the Fermi surface, the phonons and their coupling were interpolated onto a much denser mesh.", "The resistivity that is given without an axis is the inverse of the conductivity's mean over directions, the mean free path is a mean too, and the plasma energy a root mean square.", "In our tests on 20 superconductors, λ in r²SCAN was typically 1.5 times the value inferred from experiment."], "structure": {"cell": {"a": 5.375, "c": 13.486}, "sites": [["Ni", "9d", 0.5, 0, 0.5], ["In", "3a", 0, 0, 0], ["In", "3b", 0, 0, 0.5], ["S", "6c", 0, 0, 0.277]], "relaxed_in": "r²SCAN", "starting_structure": "a calculated one from the Materials Project"}, "values": {"resistivity_300K_microohm_cm": 25, "resistivity_by_axis_300K_microohm_cm": {"a": 21, "c": 47}, "resistivity_rise_300K_percent_per_K": 0.38, "resistivity_77K_microohm_cm": 3.8, "resistivity_of_8nm_wire_along_best_of_three_axes_300K_microohm_cm": 40, "current_weighted_mean_free_path_300K_nm": 8.9, "drude_lifetime_300K_fs": 18, "electronic_thermal_conductivity_by_wiedemann_franz_300K_W_per_m_K": 29, "plasma_energy_eV": 3.2, "plasma_energy_by_axis_eV": {"a": 3.6, "c": 2.4}, "root_mean_square_fermi_speed_1e6_m_per_s": 0.4, "states_of_both_spins_at_fermi_level_per_eV_per_atom": 0.4, "electron_phonon_coupling_lambda": 0.25, "transport_electron_phonon_coupling": 0.25, "phonon_energy_below_which_half_of_the_transport_coupling_lies_meV": 16, "phonon_energy_below_which_half_of_the_resistivity_at_77K_lies_meV": 13}, "ground_state": {"method": "r²SCAN", "program": "dft", "energy_above_hull_meV_per_atom": 0, "magnetic_order": "none"}, "notes_on_the_results": {"notes": ["In μΩ cm, the resistivity is 1207 times the transport coupling, λ_tr, over the square of the plasma energy in eV, times 0.93 for how fully 300 K excites the phonons, and times 0.93 for the rest: the current favours the states that scatter least, and the bands change within kT of the Fermi level. The rise with temperature and the value at 77 K are by Ziman's formula, which at 77 K lay 10 to 80% above the full Boltzmann equation in our tests.", "The wire is a square one along a, the best of three directions at right angles, whose walls scatter every electron diffusely. Wires in other directions may differ: in our two tests on cubic metals, they gave up to 7% more in NiAl, and about twice as much in ReO₃.", "The mean free path isn't scaled to the converged plasma energy, and its convergence with the mesh for the Fermi surface wasn't checked. With an eighth of the points on the mesh for the Fermi surface, the resistivity comes out 9% higher, and changes by up to 11% along single directions, and the wire's differs by 17%. That is usually mostly the coarser mesh's own error, and no error bar. The density of states on the mesh for the Fermi surface is 4% above the converged one, so λ is probably about as much too high. The figure that is given for the states at the Fermi level is the converged one, and not the mesh's. The phonons' own mesh wasn't refined. At q = (0, 0, 1.5) and q = (0.5, 0, 0.5) in the reciprocal axes of the cell that is given, where a distortion would double the primitive cell, the phonons are merely interpolated, so an instability there could be missed."]}, "run_times": {"this_property": ["r²SCAN single point, 2 runs (7 atoms): 5 s (108 k-points) and 12 s (9×9×9 k-mesh) on 4 vCPUs (AMD EPYC).", "r²SCAN relaxation (7 atoms, 7×7×7 k-mesh, 3 steps): 15 s on 4 vCPUs (AMD EPYC).", "r²SCAN DFPT electron–phonon coupling with its ground state, Boltzmann resistivity and Eliashberg equations (7 atoms, 432 k-points, 16-point q-mesh, 3,456-point fine k- and q-mesh): 95 min on 60 vCPUs (Intel Xeon).", "Together these used 95 vCPU-hours."]}}